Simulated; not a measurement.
{"formula": "RbCeNiF6", "space_group": "P-31c", "property": "magnetic ordering temperature, exchange couplings and magnons", "method": {"name": "r²SCAN+U (U = 1 eV on Ce and 2.4 eV on Ni) fit to collinear orders' energies, with a classical Monte Carlo", "program": "The DFT code and UppASD 6.0.2", "known_error": "On oxides and fluorides with a U it was mostly too low, and came within a quarter of the measured ordering temperature for 7 of 9 in our first test but only 1 of 11 in a second, where it gave 0.1 to 2 times the measured one, and it was far too high for a ferromagnetic iodide."}, "notes": ["These values belong to the calculated collinear order, which may well not be the real one, and another order would have others.", "The couplings are from the energies of collinear orders, with the relaxed crystal held. 12 runs were made, in cells of up to 36 atoms. The k-meshes have 16 to 32 points.", "The Curie–Weiss temperature is much rougher than an ordering temperature, and can have the wrong sign where couplings compete.", "With a U the couplings and magnons may still be too strong. Classical spins order too low, which can hide that in the temperature.", "The remaining notes are on the crystal's structure and ground state.", "In our tests on five chlorides and bromides, the gap in r²SCAN with a U was up to 1.5 eV too narrow. We have tested no fluoride, whose gap may be several eV too narrow.", "r²SCAN+U can choose the wrong magnetic order, or give one to a crystal that really has none."], "caution": "Some of these results are doubtful; see the notes after them.", "values": {"curie_temperature_K": null}, "structure": {"cell": {"a": 5.839, "c": 11.675}, "sites": [["Rb", "2b", 0, 0, 0], ["Ce", "2c", "1/3", "2/3", 0.25], ["Ni", "2d", "2/3", "1/3", 0.25], ["F", "12i", 0.0369, 0.3912, 0.6527]], "relaxed_in": "r²SCAN+U (U = 1 eV on Ce and 2.4 eV on Ni)", "starting_structure": "a calculated one from the Alexandria database"}, "ground_state": {"method": "r²SCAN+U", "program": "dft", "energy_above_hull_meV_per_atom": 132, "magnetic_order": "ferromagnetic", "kind_of_order_is_decided_in_this_method": false}, "notes_on_the_results": {"notes": ["Because of the f moments of Ce, none of the figures below is given as a value.", "They are fitted to E = −Σ J e·e over pairs of unit vectors, so a positive J favours parallel spins. There are 7 couplings, out to 6.7 Å, which take in those of longer bonds. Of the couplings, 4 are too small to tell from none, and taken as none. The fit misses the energies by 0.00 meV per spin, where those energies span 0.16 meV per spin. The spins are Ce 1.0 and Ni 2.0 μB, by the orders' net moments. Spin–orbit coupling is left out, and the functional describes the f moments of Ce badly, so what follows may be far from the truth.", "The chief couplings in meV, each with the first atom's number of such neighbours: Ce–Ni +0.05 (3 at 3.37 Å); Ce–Ce 0.00 (6 at 5.84 Å); Ni–Ni 0.00 (6 at 5.84 Å).", "All of one atom's couplings add up to: Ce +0.17, Ni +0.17 meV.", "In the model this order is stable against every small turn, so no spiral, canting or other order lies lower.", "In a classical Monte Carlo (UppASD) it orders at 0.27 K, against 0.66 K in mean field. In one direction its order has next to no stiffness, since its layers or chains are hardly coupled or since couplings cancel, and a lone layer or chain of such spins never quite orders. So the Monte Carlo's figure is only an estimate: the temperature at which the order spreads across the finite sample that was simulated, or across one of its layers. Whether and where the real crystal orders would depend on its anisotropy and on quantum fluctuations, which are left out. The Curie–Weiss temperature is +0.54 K for these classical spins.", "Magnons, by UppASD's linear spin-wave theory without anisotropy: their band is 0.47 meV wide, and some spins twist almost freely, at least in one direction, so no stiffness is given for the long waves.", "With the same couplings, quantum spins that all had one S would have mean-field and Curie–Weiss temperatures (S + 1)/S times as large as these classical ones. But the model's moments differ in size, and if the real spins do too, no such factor holds.", "The remaining notes are on the crystal's structure and ground state.", "The magnetic order is undecided, since the lowest states are too close to rank with confidence."]}, "run_times": {"this_property": ["r²SCAN+U single point, 5 runs (18 atoms, 32 k-points, spin-polarised): 63 to 93 s each on 4 vCPUs (Intel Xeon), summing to 6.3 min.", "r²SCAN+U single point, 7 runs (36 atoms, 16 k-points, spin-polarised): 40 s to 1.7 min each on 16 vCPUs (Intel Xeon), summing to 8.1 min.", "UppASD, classical Heisenberg Monte Carlo temperature scan with the model's ground state and spin waves (4 spins and 18 couplings per cell, supercells of some thousands of spins): 37 s on 16 vCPUs (AMD EPYC).", "Together these used 2.7 vCPU-hours."]}}